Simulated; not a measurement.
{"formula": "Na5Sn2", "space_group": "R-3m", "property": "Raman spectrum", "method": {"name": "harmonic modes at Γ, from force constants by perturbation theory in r²SCAN", "program": "The DFT code, with our own scripts for the modes and their symmetries", "known_error": "In our tests on 8 metals, half of 23 measured Raman lines were met within 2.1%, but three were 13 to 15% off."}, "notes": ["The lines' areas aren't calculated.", "The k-points can move a metal's low modes far: in our tests a denser mesh raised one by half in one metal, and made a large imaginary one real in another.", "The values leave out spin–orbit coupling."], "caution": "Some of these results are doubtful; see the notes after them.", "structure": {"cell": {"a": 5.412, "c": 22.233}, "sites": [["Na", "3a", 0, 0, 0], ["Na", "6c", 0, 0, 0.1452], ["Na", "6c", 0, 0, 0.2874], ["Sn", "6c", 0, 0, 0.433]], "relaxed_in": "r²SCAN", "starting_structure": "a calculated one from the Materials Project"}, "values": {"lines_allowed_by_symmetry": 6, "strongest_line_cm-1": null, "strongest_line_percent_of_area": null, "strongest_line_efficiency_1e-9_per_cm_per_sr": null, "total_efficiency_1e-9_per_cm_per_sr": null, "lines": [{"frequency_cm-1": 58, "symmetry": "Eg", "kinetic_energy_and_motion": "Sn 89%"}, {"frequency_cm-1": 117, "symmetry": "A1g", "kinetic_energy_and_motion": "Na 85%"}, {"frequency_cm-1": 135, "symmetry": "A1g", "kinetic_energy_and_motion": "Sn 80%, Na 20%"}, {"frequency_cm-1": 151, "symmetry": "Eg", "kinetic_energy_and_motion": "Na 91%"}, {"frequency_cm-1": 167, "symmetry": "A1g", "kinetic_energy_and_motion": "Na 95%"}, {"frequency_cm-1": 169, "symmetry": "Eg", "kinetic_energy_and_motion": "Na 98%"}], "optical_modes_by_where_symmetry_allows_them": {"Raman": "3A1g + 3Eg", "infrared": "3A2u + 3Eu"}}, "ground_state": {"method": "r²SCAN", "program": "dft", "energy_above_hull_meV_per_atom": 0, "magnetic_order": "none"}, "notes_on_the_results": {"notes": ["In r²SCAN the crystal has no gap, so any laser would be in resonance.", "A separate calculation of its harmonic spectrum, by frozen waves, found no imaginary mode at its own wavevectors."]}, "run_times": {"this_property": ["r²SCAN DFPT Γ-point phonons with their ground state (7 atoms, 500 k-points): 4.5 min on 16 vCPUs (Intel Xeon)."]}}